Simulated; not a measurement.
{"formula": "Ni4Rh5", "space_group": "I4/mmm", "property": "electric field gradients and quadrupole couplings", "method": {"name": "r²SCAN", "program": "our DFT code", "known_error": "In our tests on 74 crystals, none a known magnet or with a U, 83 quadrupole couplings lay typically 10% from the measured ones, but small ones can be far off, and in four salts with nearly degenerate d orbitals Fe's Mössbauer splittings were mostly 1.6 to 3 times too large."}, "notes": ["The gradients are for atoms at rest. Vzz is the tensor's principal value of largest size. A coupling is the size of eQVzz/h, for the isotope's tabulated quadrupole moment Q (Stone, IAEA, INDC(NDS)-0833, 2021). A site's number counts its element's sites in the structure's order.", "The gradient at Ni is less sure than the known error says. In our repeats of gradients over 0.3 × 10²¹ V/m² that passed our other checks, our DFT code's and VASP's sizes differed by over a quarter at 17 of 48 sites of Ni and 12 of 44 of Ir, against 4% of all others.", "The gradients are those of the magnetic state, whose order, uneven filling of the orbitals or slight distortion can give a site a gradient or an asymmetry that the structure's symmetry forbids. Where it makes a site's atoms differ, the largest is given. An NQR line leaves out the hyperfine field of that order, which would split it.", "The remaining notes are on the crystal's structure and ground state.", "r²SCAN can give a metal moments that are too large, or that the real one lacks, and can choose the wrong order."], "caution": "Some of these results are doubtful; see the notes after them.", "values": {"sites": {"Ni": {"Vzz_1e21_V_per_m2": -0.78, "asymmetry": 0.87, "Vzz_axis": "along c", "isotope": "61Ni", "quadrupole_coupling_size_MHz": 3.05, "highest_NQR_line_MHz": 1.71}, "Rh1": {"Vzz_1e21_V_per_m2": 0.02}, "Rh2": {"Vzz_1e21_V_per_m2": 0.15, "asymmetry": 0.57}}}, "structure": {"cell": {"a": 7.855, "c": 3.674}, "sites": [["Ni", "8h", 0.3329, 0.3329, 0], ["Rh", "2a", 0, 0, 0], ["Rh", "8i", 0.3297, 0, 0]], "relaxed_in": "r²SCAN", "starting_structure": "a calculated one from the Alexandria database"}, "ground_state": {"method": "r²SCAN", "program": "our DFT code", "energy_above_hull_meV_per_atom": 35, "magnetic_order": "ferromagnetic"}, "notes_on_the_results": {"notes": ["By Löwdin's projections, Ni's d orbitals hold 8.72 electrons, and dxy + dx²−y² − (dxz + dyz)/2 − dz² is −0.01, with z along the axis of Vzz. These counts move charge from anions to cations, so they compare only between sites with like neighbours, and to about 0.03 electron. A positive imbalance makes Vzz more positive, but uneven p orbitals, which aren't counted, often outweigh it.", "At Rh1 and Rh2, a coarser mesh of k-points may change the gradient by up to a quarter, or by 0.04 × 10²¹ V/m² where it is small.", "At Rh1 the asymmetry comes out as 0.00. Only Vzz is given as a value, and it shows only that the gradient is near zero, since in a metal so small a one may be mostly the k-mesh's noise.", "Where the asymmetry is near 1, Vzz's sign and axis say little.", "The remaining notes are on the crystal's structure and ground state.", "The ground state leaves out spin–orbit coupling, which is strong on Rh, and can change or remove the moments, and with them the order and any gap."]}, "run_times": {"this_property": ["Our DFT code, r²SCAN single point with electric field gradients, 2 runs (9 atoms, spin-polarised): 26 s (1,536 k-points) and 64 s (3,993 k-points) on 16 vCPUs (AMD EPYC).", "Our DFT code, r²SCAN single point (9 atoms, 1,029 k-points, spin-polarised): 56 s on 16 vCPUs (Intel Xeon).", "Together these used 39 vCPU-minutes."]}}